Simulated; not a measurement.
{"series": "Capture at the levels of v_Ga in zinc-blende GaAs", "what_changes": "the charge", "about": "These values are gathered from the members' own records, and the series may have further members that aren't given here. A pair of members is compared in the methods that have both. The methods disagree on it if two put it in opposite orders, each by more than any stated margin, and it's otherwise too close to tell if one is within that margin. Signs are counted likewise. A percentage is null where the mean size is within the margin. Agreement between methods doesn't show that they're right.", "quantities": [{"quantity": "the level above the valence band, in eV", "methods_and_checks": ["DFT, in supercells of 120 to 224 sites, with the screened hybrid HSE06, r²SCAN with 1/ε∞ of exact exchange (DD-r²SCAN), the middle-range hybrid HISS and plain r²SCAN. Each has its own band edges and its own curves, along the line between the two charges' minima. A small v is a vacancy. HSE06's levels passed their lab check, missing 55 measured ones, mostly in Si, Ge and GaN, by 0.13 eV on average (10% of the gap), while HISS's and r²SCAN's failed it. HSE06's differences within a host missed by 0.14 eV, nearly their own mean size, its only three in oxides were about 0.4 eV too shallow, and no gate oxide or silicon nitride was checked."], "members": [{"member": "(0/-1)", "note": "Its own record has further notes.", "HISS": 0.39, "r²SCAN": 0.03}, {"member": "(-1/-2)"}, {"member": "(-2/-3)", "HSE06": 0.72, "DD-r²SCAN": 0.75, "HISS": 0.93, "r²SCAN": 0.57}]}, {"quantity": "the mean of the two charges' relaxation energies, in eV", "methods_and_checks": ["DFT, in supercells of 120 to 224 sites, with the screened hybrid HSE06, r²SCAN with 1/ε∞ of exact exchange (DD-r²SCAN), the middle-range hybrid HISS and plain r²SCAN. Each has its own band edges and its own curves, along the line between the two charges' minima. A small v is a vacancy. These missed their lab check: 20 in HSE06, mostly in GaN, were too large by 0.17 eV on average (53% of their mean), as an offset and not a factor, though changes within a host were good to 28%."], "members": [{"member": "(0/-1)", "note": "Its own record has further notes. r²SCAN's rests on an extended curve."}, {"member": "(-1/-2)"}, {"member": "(-2/-3)", "note": "HSE06's, DD-r²SCAN's and r²SCAN's rest on an extended curve."}]}, {"quantity": "the classical barrier to capturing an electron, in eV, where the level is in the gap and the curves give one under 2.5", "methods_and_checks": ["DFT, in supercells of 120 to 224 sites, with the screened hybrid HSE06, r²SCAN with 1/ε∞ of exact exchange (DD-r²SCAN), the middle-range hybrid HISS and plain r²SCAN. Each has its own band edges and its own curves, along the line between the two charges' minima. A small v is a vacancy. These missed their lab check: half of 16 in HSE06 were 0.12 to 2.3 eV where the measured activation energy is under 0.09, so a high one doesn't show that the real capture is slow."], "members": [{"member": "(0/-1)", "note": "Its own record has further notes. HSE06's, DD-r²SCAN's, HISS's and r²SCAN's rest on an extended curve."}, {"member": "(-1/-2)", "note": "HSE06's and DD-r²SCAN's rest on an extended curve."}, {"member": "(-2/-3)", "r²SCAN": 0.06}]}, {"quantity": "the classical barrier to capturing a hole, in eV, where the level is in the gap and the curves give one under 2.5", "methods_and_checks": ["DFT, in supercells of 120 to 224 sites, with the screened hybrid HSE06, r²SCAN with 1/ε∞ of exact exchange (DD-r²SCAN), the middle-range hybrid HISS and plain r²SCAN. Each has its own band edges and its own curves, along the line between the two charges' minima. A small v is a vacancy. These missed their lab check: half of 16 in HSE06 were 0.12 to 2.3 eV where the measured activation energy is under 0.09, so a high one doesn't show that the real capture is slow."], "members": [{"member": "(0/-1)", "note": "Its own record has further notes. HSE06's, DD-r²SCAN's, HISS's and r²SCAN's rest on an extended curve.", "HSE06": 0.0, "DD-r²SCAN": 0.01, "HISS": 0.04, "r²SCAN": 0.03}, {"member": "(-1/-2)", "note": "HSE06's, DD-r²SCAN's and r²SCAN's rest on an extended curve."}, {"member": "(-2/-3)", "note": "HSE06's and r²SCAN's rest on an extended curve."}]}]}